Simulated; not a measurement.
{"formula": "Ba3In2Sb4", "space_group": "Pnnm", "property": "Mössbauer parameters", "of": {"nucleus": "121Sb"}, "method": {"name": "r²SCAN+rVV10", "program": "dft", "known_error": "In our tests its isomer shifts missed 16 measured ones by 0.5 mm/s on average, and its quadrupole couplings missed 83 measured ones of various elements, three of them Sb's, by 10% in the median."}, "notes": ["The parameters are for atoms at rest. Velocities are for the γ ray of 37.13 keV. The coupling is eQVzz, for the ground level's tabulated quadrupole moment Q of −543 mb (Stone, IAEA, INDC(NDS)-0833, 2021). A site's number counts its element's sites in the structure's order.", "The isomer shift is against InSb, from the density at the nucleus by a straight line that is fitted to the measured shifts of 16 sites. In our tests that line put InSb itself at +0.47 mm/s, and not at zero. How well it ranks similar crystals hasn't been tested.", "Spin–orbit coupling is left out, which can move the gradients at and beside In and Sb. In our tests it moved some heavy elements' by next to nothing, and Bi's in Bi₂Se₃ by over half.", "The remaining notes are on the crystal's structure and ground state.", "The ground state's two gaps alone don't show whether spin–orbit coupling has inverted the bands.", "With spin–orbit coupling a gap in r²SCAN+rVV10 is usually too narrow, unless the bands are inverted, so it needn't be nearer the real one than the gap without."], "caution": "The crystal's structure or ground state is in some doubt; see the notes after the results.", "values": {"sites": {"Sb1": {"isomer_shift_mm_per_s": 0.46, "quadrupole_coupling_mm_per_s": 13.39, "Vzz_1e21_V_per_m2": -30.5, "asymmetry": 0.35, "Vzz_axis": "along c"}, "Sb2": {"isomer_shift_mm_per_s": 0.41, "quadrupole_coupling_mm_per_s": 10.7, "Vzz_1e21_V_per_m2": -24.4, "asymmetry": 0.75, "Vzz_axis": "at 87° to its shortest bond (to In)"}}, "mean_isomer_shift_mm_per_s": 0.43}, "structure": {"cell": {"a": 7.653, "b": 18.324, "c": 4.843}, "sites": [["Ba", "2a", 0, 0, 0], ["Ba", "4g", 0.3007, 0.1989, 0], ["In", "4g", 0.1402, 0.4138, 0], ["Sb", "4g", 0.2292, 0.5666, 0], ["Sb", "4g", 0.2367, 0.8352, 0]], "relaxed_in": "r²SCAN+rVV10", "starting_structure": "a calculated one from the Alexandria database"}, "ground_state": {"method": "r²SCAN+rVV10", "program": "dft", "energy_above_hull_meV_per_atom": 11, "magnetic_order": "none"}, "notes_on_the_results": {"notes": ["By Löwdin's projections, Sb1's valence shell holds 1.50 s and 3.75 p electrons, of which the p orbital along the axis of Vzz holds 1.45 electrons, and the two across it 1.15 each on average; Sb2's valence shell holds 1.54 s and 3.78 p electrons, of which the p orbital along the axis of Vzz holds 1.43 electrons, and the two across it 1.17 each on average. These counts move charge from anions to cations, so they compare only between sites with like neighbours, and to about 0.03 electron. In our tests such counts followed large changes of a gradient, but not always those of about 10%. In a few test crystals an s electron was worth about −19 mm/s of shift, and a p electron +1.", "The remaining notes are on the crystal's structure and ground state.", "In r²SCAN+rVV10, a gap as narrow as this crystal's is often half the real one, or less."]}, "run_times": {"this_property": ["r²SCAN+rVV10 single point with electric field gradients (18 atoms, 64 k-points): 20 s on 16 vCPUs (AMD EPYC).", "r²SCAN+rVV10 single point (18 atoms, 64 k-points): 23 s on 16 vCPUs (AMD EPYC).", "Together these used 11 vCPU-minutes."]}}